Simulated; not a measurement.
{"material": "amorphous Si₀.₈Sc₀.₂O₁.₆₃N₀.₁₈ on monolayer WS₂", "family": "amorphous insulators on monolayer channels", "design": {"channel": "WS2", "host": "Si", "guest": "Sc", "share": 0.2, "nitrogen": 0.1}, "what": "one periodic stack of amorphous Si₀.₈Sc₀.₂O₁.₆₃N₀.₁₈ and monolayer WS₂, with two interfaces", "formula": "Sc9W12H8N9O76S24Si36", "method": "A stack is periodic, with one perfect trigonal prismatic sheet of 12 formula units between the two faces of a film of the insulator. The film was melted and quenched alone by the learned potential PET-MAD, with every mass set to 25 u, and four hydrogens on each face, which extra anions balance (two H₂O in an oxide). Restraints kept it within 21 Å, the anions apart, and each hydrogen on an anion near its face. That potential, with D3's dispersion, laid the sheet on the film and set the stack's height. Then r²SCAN+rVV10 relaxed its atoms for up to about eight steps at Γ, and r²SCAN at one other k-point lined up the sheet and the film's middle by the potentials at their atoms. The insulator's edges are medians over 6 cells of the glass alone, which PET-MAD quenched and r²SCAN relaxed. They are from PBE0 with 1/ε∞ of exact exchange, in one snapshot of PET-MAD's zero-point and 300 K vibrations. The sheet is cut from the 2H crystal, as r²SCAN+rVV10 relaxes that. Its edges are the free sheet's in HSE06, each moved as spin–orbit coupling moves r²SCAN's. The code is our DFT code, but for the crystal, the spin–orbit shifts and the glass's ε∞, which are VASP's.", "check_against_measurements": {"summary": "This method failed its check, against 20 barriers for holes by photoemission on MoS₂ and WS₂ of one or more layers. A change of insulator was 1.31 eV off (root mean square), where 0.5 was allowed and predicting no change gives 1.28. The values were 1.0 eV off, and the worst, one each of TiO₂ and ZnO, 2.5 eV. Three changes of channel on silica were 0.95 eV off, against 0.57. Six conduction edges by internal photoemission were from 0.4 eV too low to 1.4 eV too high. These figures are from before hydrogen was tethered to the anions in the melt. The channel's gap, which the barrier for electrons subtracts, is unchecked, as are the density, the permittivity and the bonds.", "properties": {}}, "caveats": ["The barriers rest on the dipoles of the film's faces, which the potential and the assumed amount of hydrogen set, and the standard errors leave that out. The potential feels no long-range field, and nothing keeps a film unpolarised. So a stack's barriers are for the film's middle, between faces whose own can differ by 2 eV. An insulator that is grown on a sheet may meet it quite differently, and its screening of the sheet's gap isn't included.", "A stack has a gap if r²SCAN gives it over 0.3 eV at its one k-point. The others are averaged in, and the mean is unsound if they are the majority.", "By our own rule, a cell is partly crystallised if its cations' strongest Bragg peak is over half a perfect crystal's. Glassy ones have 0.15 to 0.4 of it, and some lie between.", "The hybrid's gaps of these glasses can miss those of real films by about 2 eV either way. Silica's is 9.9 eV against a measured 8.9 (Afanas'ev and Stesmans, 2000).", "The quick quench leaves defects in some films, such as molecules of water, or silicon with under four anions."], "against_photoemission": "This very pair wasn't compared. In the check's SiO₂ on monolayer WS₂, the barrier for holes is 0.97 eV above one group's measured value. In the check's SiO₂ on multilayer WS₂, the insulator's conduction edge over the channel's valence edge is 0.59 eV above one group's measured value, and the barrier for holes is 0.85 eV above one group's measured value. Nitrogen moves the valence edge, and this design may miss by another amount.", "this_stack": {"electron_barrier_ev": 2.967, "hole_barrier_ev": 2.37, "r2scan_gap_at_one_k_point_ev": 2.339}, "mean_of_all_stacks": {"electron_barrier_ev": 2.322, "hole_barrier_ev": 3.002, "percent_with_a_gap": 93.75}, "partly_crystallised": false, "strongest_bragg_peak_of_the_cations": 0.248, "closest_pair_across_without_hydrogen": {"atoms": "S–O", "angstrom": 2.89}, "hydrogens_on_no_anion": 0, "oxygens_with_two_or_more_hydrogens": 0, "silicons_with_under_four_anions": 1, "quench_ps": 14.1, "structure_from_learned_potential": {"lattice_angstrom": [[10.97, 0.0, 0.0], [-5.485, 9.5, 0.0], [0.0, 0.0, 29.594]], "sites_fractional": [["W", 0.1976, 0.6739, 0.0527], ["S", 0.8644, 0.3404, 0.0], ["S", 0.8656, 0.3411, 0.1058], ["W", 0.3649, 0.0075, 0.0523], ["S", 0.031, 0.6734, 0.9997], ["S", 0.0313, 0.6746, 0.1054], ["W", 0.1981, 0.1736, 0.0518], ["S", 0.8639, 0.8415, 1.0], ["S", 0.8655, 0.841, 0.1058], ["W", 0.3646, 0.508, 0.0525], ["S", 0.0299, 0.1736, 0.9997], ["S", 0.0337, 0.1752, 0.1049], ["W", 0.5318, 0.8412, 0.0532], ["S", 0.1976, 0.5074, 0.9998], ["S", 0.1978, 0.5072, 0.1054], ["W", 0.532, 0.3412, 0.0524], ["S", 0.198, 0.0065, 0.9991], ["S", 0.1976, 0.0067, 0.1043], ["W", 0.6981, 0.6742, 0.0529], ["S", 0.3653, 0.3415, 0.9993], ["S", 0.3646, 0.3409, 0.1045], ["W", 0.8658, 0.0075, 0.0534], ["S", 0.5321, 0.6758, 0.0001], ["S", 0.531, 0.6743, 0.1057], ["W", 0.6988, 0.1748, 0.0532], ["S", 0.3658, 0.8407, 0.0], ["S", 0.3643, 0.841, 0.1053], ["W", 0.8646, 0.5074, 0.0528], ["S", 0.5328, 0.1739, 0.9998], ["S", 0.5316, 0.1753, 0.1053], ["W", 0.0308, 0.8401, 0.0522], ["S", 0.6986, 0.5082, 0.9998], ["S", 0.6978, 0.5075, 0.1055], ["W", 0.0316, 0.341, 0.0526], ["S", 0.7004, 0.0081, 0.0015], ["S", 0.6986, 0.0083, 0.1062], ["Si", 0.2034, 0.0199, 0.5203], ["Si", 0.1715, 0.142, 0.3795], ["O", 0.0266, 0.9576, 0.8457], ["O", 0.0741, 0.2306, 0.4804], ["O", 0.8584, 0.4732, 0.4466], ["O", 0.9732, 0.3788, 0.2849], ["Si", 0.8234, 0.8758, 0.744], ["O", 0.0043, 0.4734, 0.8739], ["Sc", 0.1324, 0.8745, 0.8168], ["Si", 0.5199, 0.402, 0.2681], ["Si", 0.5049, 0.7119, 0.7704], ["O", 0.9672, 0.9568, 0.2324], ["O", 0.0099, 0.1021, 0.3736], ["Si", 0.3135, 0.562, 0.6864], ["O", 0.2631, 0.6902, 0.5269], ["O", 0.1736, 0.0542, 0.7784], ["O", 0.5852, 0.9736, 0.9139], ["Si", 0.7234, 0.0262, 0.8822], ["O", 0.7993, 0.6686, 0.4688], ["O", 0.8051, 0.1324, 0.4533], ["O", 0.3403, 0.4324, 0.6703], ["O", 0.8292, 0.8216, 0.5431], ["O", 0.9415, 0.6274, 0.8138], ["O", 0.6894, 0.4945, 0.7673], ["O", 0.7786, 0.917, 0.8874], ["O", 0.9026, 0.0005, 0.6153], ["O", 0.3756, 0.678, 0.6466], ["O", 0.9691, 0.9041, 0.32], ["O", 0.6158, 0.2992, 0.3917], ["Si", 0.7818, 0.7923, 0.4906], ["O", 0.8864, 0.0837, 0.5373], ["N", 0.0044, 0.7475, 0.4053], ["O", 0.4433, 0.1499, 0.8856], ["N", 0.5465, 0.4176, 0.8474], ["Si", 0.0557, 0.1259, 0.2207], ["O", 0.5027, 0.4804, 0.3858], ["O", 0.8506, 0.8826, 0.6902], ["Sc", 0.9613, 0.6781, 0.3384], ["O", 0.432, 0.7878, 0.7996], ["Si", 0.3639, 0.8545, 0.5371], ["O", 0.6938, 0.1842, 0.2274], ["Si", 0.0977, 0.5881, 0.7359], ["O", 0.1935, 0.9833, 0.2659], ["Si", 0.5465, 0.4754, 0.793], ["O", 0.8506, 0.1888, 0.8946], ["N", 0.4591, 0.2323, 0.2476], ["Si", 0.6971, 0.1675, 0.799], ["O", 0.1797, 0.7399, 0.8481], ["O", 0.0785, 0.5928, 0.341], ["O", 0.8436, 0.3012, 0.8149], ["O", 0.7718, 0.5678, 0.3789], ["O", 0.2438, 0.2681, 0.4174], ["O", 0.158, 0.2813, 0.7288], ["Sc", 0.3746, 0.1512, 0.7595], ["Si", 0.2371, 0.2781, 0.473], ["O", 0.1188, 0.92, 0.4782], ["N", 0.6352, 0.5234, 0.232], ["Si", 0.632, 0.9785, 0.721], ["N", 0.3698, 0.5973, 0.7397], ["O", 0.3818, 0.6836, 0.4302], ["O", 0.2863, 0.1835, 0.5007], ["Si", 0.2982, 0.091, 0.2283], ["O", 0.2736, 0.8537, 0.428], ["O", 0.9171, 0.0165, 0.7736], ["O", 0.462, 0.8694, 0.5812], ["Si", 0.144, 0.8811, 0.4272], ["O", 0.379, 0.4167, 0.2759], ["Si", 0.8848, 0.9835, 0.3403], ["O", 0.542, 0.951, 0.4064], ["Si", 0.2321, 0.3227, 0.3026], ["Si", 0.8597, 0.3242, 0.8698], ["Si", 0.4833, 0.742, 0.6038], ["O", 0.5615, 0.6291, 0.8026], ["O", 0.1, 0.5191, 0.7875], ["O", 0.4625, 0.9209, 0.722], ["O", 0.2612, 0.2199, 0.3348], ["Si", 0.4112, 0.8467, 0.437], ["O", 0.3447, 0.9714, 0.7928], ["Si", 0.3607, 0.8523, 0.7665], ["Si", 0.0559, 0.0761, 0.8066], ["O", 0.7206, 0.3322, 0.8854], ["N", 0.2079, 0.1491, 0.1968], ["N", 0.3952, 0.0239, 0.2026], ["O", 0.305, 0.9659, 0.5411], ["O", 0.5772, 0.2161, 0.8087], ["O", 0.7153, 0.0199, 0.6736], ["O", 0.1449, 0.5276, 0.6943], ["O", 0.952, 0.1722, 0.2004], ["Si", 0.612, 0.4297, 0.3694], ["O", 0.9399, 0.5674, 0.7298], ["O", 0.1987, 0.7556, 0.7472], ["N", 0.6544, 0.849, 0.7467], ["O", 0.1985, 0.0197, 0.3952], ["O", 0.1094, 0.2331, 0.8232], ["O", 0.8804, 0.9503, 0.4648], ["Si", 0.8633, 0.6138, 0.4292], ["O", 0.1921, 0.4191, 0.3369], ["Sc", 0.4098, 0.6434, 0.5044], ["O", 0.9684, 0.7221, 0.2707], ["Si", 0.9292, 0.9796, 0.5638], ["Sc", 0.6935, 0.9205, 0.4251], ["O", 0.3401, 0.1897, 0.6977], ["O", 0.4639, 0.8931, 0.4903], ["O", 0.8345, 0.0526, 0.3026], ["Si", 0.0369, 0.4318, 0.3343], ["O", 0.6407, 0.8007, 0.6251], ["O", 0.9313, 0.3339, 0.3735], ["O", 0.6052, 0.4206, 0.3142], ["Sc", 0.7831, 0.292, 0.4169], ["Si", 0.0617, 0.5881, 0.8329], ["O", 0.8691, 0.762, 0.7614], ["O", 0.3335, 0.4473, 0.4752], ["O", 0.4653, 0.6325, 0.5652], ["O", 0.0914, 0.0177, 0.5566], ["Si", 0.3126, 0.317, 0.7099], ["Si", 0.9128, 0.108, 0.4837], ["O", 0.6951, 0.1296, 0.7472], ["Si", 0.0205, 0.8851, 0.2695], ["Si", 0.8539, 0.6079, 0.7662], ["Sc", 0.3474, 0.4973, 0.4042], ["N", 0.4006, 0.3609, 0.7647], ["Si", 0.5723, 0.2824, 0.859], ["Sc", 0.8673, 0.1971, 0.2579], ["O", 0.1061, 0.2217, 0.2687], ["O", 0.6705, 0.0392, 0.8316], ["O", 0.627, 0.7653, 0.4775], ["Sc", 0.2156, 0.3937, 0.7812], ["Si", 0.7747, 0.9237, 0.6505], ["O", 0.7588, 0.8748, 0.3716], ["Si", 0.5432, 0.1568, 0.2233], ["H", 0.3712, 0.9388, 0.1834], ["H", 0.6143, 0.5375, 0.1999], ["H", 0.2629, 0.2293, 0.1749], ["H", 0.7365, 0.5892, 0.2408], ["H", 0.5602, 0.487, 0.872], ["H", 0.8683, 0.9331, 0.8749], ["H", 0.3992, 0.1702, 0.9103], ["H", 0.5154, 0.9953, 0.9029]]}, "structure_after_r2scan": {"lattice_angstrom": [[10.97, 0.0, 0.0], [-5.485, 9.5, 0.0], [0.0, 0.0, 29.594]], "sites_fractional": [["W", 0.2482, 0.6786, 0.0495], ["S", 0.9154, 0.3463, 0.9961], ["S", 0.9162, 0.3461, 0.1022], ["W", 0.4159, 0.0125, 0.0491], ["S", 0.0823, 0.6785, 0.996], ["S", 0.0816, 0.6793, 0.1023], ["W", 0.2488, 0.179, 0.0485], ["S", 0.9153, 0.8457, 0.9958], ["S", 0.916, 0.8458, 0.1021], ["W", 0.4156, 0.5129, 0.0489], ["S", 0.0817, 0.1789, 0.9955], ["S", 0.0828, 0.1797, 0.1013], ["W", 0.5825, 0.8461, 0.0492], ["S", 0.2489, 0.5131, 0.996], ["S", 0.2487, 0.5116, 0.1022], ["W", 0.583, 0.3461, 0.0491], ["S", 0.2493, 0.0121, 0.9957], ["S", 0.2485, 0.0122, 0.1014], ["W", 0.749, 0.6793, 0.049], ["S", 0.4165, 0.3463, 0.9958], ["S", 0.4154, 0.3458, 0.1018], ["W", 0.916, 0.0124, 0.0491], ["S", 0.5825, 0.6799, 0.9959], ["S", 0.5823, 0.679, 0.1021], ["W", 0.7496, 0.1793, 0.0492], ["S", 0.414, 0.8441, 0.9967], ["S", 0.4156, 0.8459, 0.1024], ["W", 0.9155, 0.5125, 0.0492], ["S", 0.5829, 0.1793, 0.9962], ["S", 0.5829, 0.1796, 0.1022], ["W", 0.0819, 0.8454, 0.0488], ["S", 0.7492, 0.5128, 0.996], ["S", 0.749, 0.5127, 0.1022], ["W", 0.0822, 0.3459, 0.0488], ["S", 0.7499, 0.0127, 0.9967], ["S", 0.7495, 0.0126, 0.1024], ["Si", 0.1875, 0.0163, 0.5211], ["Si", 0.1654, 0.1398, 0.3795], ["O", 0.0081, 0.9615, 0.848], ["O", 0.0612, 0.2231, 0.4793], ["O", 0.853, 0.4713, 0.4461], ["O", 0.9734, 0.3804, 0.2843], ["Si", 0.8058, 0.8787, 0.7458], ["O", 0.9833, 0.4751, 0.8754], ["Sc", 0.1202, 0.8826, 0.821], ["Si", 0.5145, 0.4044, 0.2685], ["Si", 0.4853, 0.7124, 0.7715], ["O", 0.9664, 0.9543, 0.2317], ["O", 0.0039, 0.1006, 0.3738], ["Si", 0.2907, 0.56, 0.6875], ["O", 0.2481, 0.6858, 0.5277], ["O", 0.1594, 0.0605, 0.7823], ["O", 0.5759, 0.9762, 0.9162], ["Si", 0.7106, 0.0283, 0.8829], ["O", 0.7894, 0.6639, 0.4696], ["O", 0.793, 0.1271, 0.4521], ["O", 0.3162, 0.4297, 0.6717], ["O", 0.8115, 0.8169, 0.5436], ["O", 0.9228, 0.6307, 0.816], ["O", 0.6701, 0.4951, 0.7704], ["O", 0.7666, 0.9198, 0.8868], ["O", 0.8808, 0.9962, 0.6154], ["O", 0.3513, 0.673, 0.6467], ["O", 0.966, 0.9048, 0.3196], ["O", 0.6059, 0.2977, 0.3917], ["Si", 0.7674, 0.7857, 0.4908], ["O", 0.871, 0.0793, 0.5366], ["N", 0.9945, 0.7471, 0.4056], ["O", 0.4225, 0.1458, 0.8872], ["N", 0.5212, 0.4133, 0.849], ["Si", 0.0556, 0.123, 0.2194], ["O", 0.4929, 0.4786, 0.3858], ["O", 0.8346, 0.8871, 0.6919], ["Sc", 0.954, 0.6757, 0.339], ["O", 0.4121, 0.7882, 0.8007], ["Si", 0.3487, 0.8501, 0.5379], ["O", 0.697, 0.1914, 0.2302], ["Si", 0.0767, 0.5883, 0.7377], ["O", 0.1917, 0.9809, 0.2662], ["Si", 0.5248, 0.4739, 0.7949], ["O", 0.8358, 0.1914, 0.8948], ["N", 0.4571, 0.2339, 0.2488], ["Si", 0.6758, 0.1677, 0.8005], ["O", 0.1616, 0.7419, 0.8506], ["O", 0.0707, 0.5892, 0.3426], ["O", 0.8228, 0.3025, 0.8157], ["O", 0.7634, 0.5663, 0.3798], ["O", 0.2366, 0.2647, 0.4179], ["O", 0.137, 0.2824, 0.7313], ["Sc", 0.3568, 0.1515, 0.7601], ["Si", 0.2254, 0.2739, 0.4735], ["O", 0.1032, 0.9209, 0.4782], ["N", 0.626, 0.5285, 0.2323], ["Si", 0.6131, 0.9793, 0.7222], ["N", 0.3504, 0.5998, 0.7403], ["O", 0.3661, 0.6774, 0.4312], ["O", 0.274, 0.1807, 0.5022], ["Si", 0.2983, 0.0898, 0.2291], ["O", 0.2619, 0.8516, 0.4319], ["O", 0.9009, 0.0194, 0.7752], ["O", 0.4451, 0.8664, 0.5825], ["Si", 0.1336, 0.8805, 0.4279], ["O", 0.3718, 0.4155, 0.276], ["Si", 0.8806, 0.9833, 0.3397], ["O", 0.5282, 0.9435, 0.4073], ["Si", 0.2255, 0.3201, 0.3027], ["Si", 0.8398, 0.3252, 0.8707], ["Si", 0.4648, 0.739, 0.6055], ["O", 0.5364, 0.6264, 0.8044], ["O", 0.0806, 0.5221, 0.7896], ["O", 0.4432, 0.9201, 0.7225], ["O", 0.2549, 0.2172, 0.3347], ["Si", 0.3983, 0.841, 0.4384], ["O", 0.3261, 0.9712, 0.7934], ["Si", 0.3411, 0.8516, 0.767], ["Si", 0.0383, 0.0806, 0.8089], ["O", 0.6998, 0.3308, 0.8866], ["N", 0.2084, 0.1455, 0.1964], ["N", 0.4002, 0.026, 0.2045], ["O", 0.2886, 0.9605, 0.541], ["O", 0.5555, 0.2156, 0.8104], ["O", 0.6981, 0.0216, 0.6749], ["O", 0.1226, 0.5257, 0.6963], ["O", 0.9539, 0.1704, 0.1982], ["Si", 0.6037, 0.4294, 0.3696], ["O", 0.9192, 0.5682, 0.7322], ["O", 0.1791, 0.7557, 0.7481], ["N", 0.636, 0.8505, 0.7484], ["O", 0.1929, 0.0175, 0.3949], ["O", 0.0901, 0.2375, 0.8255], ["O", 0.8651, 0.9436, 0.4648], ["Si", 0.8556, 0.6118, 0.4297], ["O", 0.1843, 0.4146, 0.3376], ["Sc", 0.3959, 0.6397, 0.5054], ["O", 0.9648, 0.7202, 0.2714], ["Si", 0.9115, 0.9752, 0.5642], ["Sc", 0.6817, 0.914, 0.4241], ["O", 0.3133, 0.1854, 0.6995], ["O", 0.4521, 0.8857, 0.4919], ["O", 0.8335, 0.0537, 0.3015], ["Si", 0.03, 0.4288, 0.3346], ["O", 0.6196, 0.7972, 0.6288], ["O", 0.9207, 0.3283, 0.3726], ["O", 0.6014, 0.424, 0.3144], ["Sc", 0.7733, 0.2897, 0.4165], ["Si", 0.0423, 0.5912, 0.835], ["O", 0.8486, 0.7631, 0.7631], ["O", 0.3199, 0.4431, 0.4759], ["O", 0.4523, 0.6323, 0.5666], ["O", 0.0739, 0.0124, 0.5573], ["Si", 0.2898, 0.3154, 0.7115], ["Si", 0.8993, 0.1023, 0.483], ["O", 0.6728, 0.1299, 0.7486], ["Si", 0.0183, 0.8837, 0.2695], ["Si", 0.8343, 0.6099, 0.7686], ["Sc", 0.3363, 0.4932, 0.4047], ["N", 0.3817, 0.3614, 0.7649], ["Si", 0.5499, 0.2801, 0.8611], ["Sc", 0.8722, 0.1993, 0.2563], ["O", 0.1018, 0.2194, 0.2678], ["O", 0.6515, 0.0401, 0.833], ["O", 0.6126, 0.7568, 0.4768], ["Sc", 0.1964, 0.3963, 0.7833], ["Si", 0.7564, 0.9239, 0.652], ["O", 0.7521, 0.8745, 0.3704], ["Si", 0.5443, 0.1583, 0.2273], ["H", 0.3766, 0.9338, 0.19], ["H", 0.5992, 0.551, 0.2023], ["H", 0.2656, 0.2278, 0.1754], ["H", 0.7299, 0.5881, 0.2393], ["H", 0.5227, 0.477, 0.874], ["H", 0.8577, 0.9358, 0.8753], ["H", 0.3897, 0.1603, 0.9159], ["H", 0.4945, 0.9734, 0.9026]]}, "definitions": "The barrier for holes is the channel's valence edge less the insulator's, and that for electrons is the insulator's conduction edge less the channel's. By our own rule, the glass's valence edge passes over one filled level for every 20 anions, which in oxides usually puts it 0.2 to 0.7 eV under the highest, and with nitrogen can put it further. Its conduction edge passes over up to as many empty levels that are spread over fewer than ten atoms.", "run_times": ["r²SCAN and HSE06 on the channel in our DFT code, 2 runs (3 to 12 atoms): 22 to 28 s each on 16 vCPUs (AMD EPYC, Intel Xeon).", "melt, quench and vibrations of the glass with PET-MAD, 6 runs (115 atoms): 2,435 to 3,350 s each on 4 vCPUs (AMD EPYC).", "r²SCAN relaxation of the glass in our DFT code, 6 runs (115 atoms): 192 to 335 s each on 16 vCPUs (AMD EPYC, Intel Xeon).", "levels of the glass in our DFT code, once with HSE06 and twice with dielectric-dependent PBE0, 6 runs (115 atoms): 290 to 438 s each on 16 vCPUs (AMD EPYC, Intel Xeon).", "melt and quench of the film with PET-MAD, 16 runs (138 atoms): 1,640 to 3,839 s each on 4 vCPUs (AMD EPYC).", "relaxation of the sheet on the film with PET-MAD and D3, 16 runs (174 atoms): 450 to 1,031 s each on 4 vCPUs (AMD EPYC).", "r²SCAN+rVV10 relaxation of the stack in our DFT code, 16 runs (174 atoms): 57 to 226 s each on 16 vCPUs (AMD EPYC, Intel Xeon)."]}